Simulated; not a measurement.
{"material": "amorphous Ge₇₈Pb₂₂ oxide", "nominal_atomic_percent": {"Ge": 28.06, "O": 64.03, "Pb": 7.91}, "how_its_cells_were_made": "The learned potential PET-MAD-S 1.6 cooled 6 melts of about 100 atoms (starting temperature 3300 to 3700 K) at 73 to 82 K/ps, with its pressure corrected to DFT's, to 45% of their starting temperature, and then to 300 K in a few ps. VASP, in r²SCAN+rVV10 without spin, then relaxed each glass's atoms and volume at 0 K. Springs kept the hot anions from pairing. So fast a quench leaves more disorder than a real glass has, and the composition may really crystallise or unmix.", "cell": "Number 5 of 6. One cell's values scatter about the glass's.", "atoms_in_the_cell": {"Ge": 28, "O": 64, "Pb": 8}, "structure": {"method": "A learned potential's quench, last relaxed in r²SCAN+rVV10 by our DFT code.", "cubic_cell_side_angstrom": 11.753, "positions_angstrom": {"Ge": [[7.4, 2.5, 4.54], [10.36, 7.68, 4.62], [2.37, 7.94, 7.71], [9.88, 2.27, 5.46], [3.04, 9.48, 10.25], [5.62, 10.39, 0.04], [1.06, 4.62, 0.13], [6.87, 7.73, 11.2], [3.49, 4.38, 4.62], [3.58, 7.08, 3.13], [5.14, 5.5, 0.59], [2.72, 2.28, 10.42], [2.92, 6.39, 10.25], [10.36, 11.55, 7.99], [0.92, 11.58, 10.04], [11.67, 6.21, 7.22], [10.0, 0.77, 10.82], [5.3, 2.84, 6.38], [0.03, 0.24, 4.9], [2.38, 1.88, 5.89], [3.73, 0.8, 1.09], [8.74, 9.31, 6.53], [6.63, 7.35, 8.0], [5.39, 3.04, 2.44], [4.51, 8.54, 5.65], [8.65, 9.97, 0.16], [10.16, 3.89, 8.59], [1.38, 3.63, 8.18]], "O": [[1.16, 2.33, 7.05], [2.33, 3.06, 4.55], [4.47, 10.45, 10.48], [7.03, 2.55, 2.8], [9.91, 3.26, 6.94], [11.34, 7.67, 3.19], [1.58, 10.2, 10.88], [0.62, 7.71, 7.77], [2.67, 5.84, 4.08], [7.58, 9.93, 5.41], [5.59, 3.86, 0.9], [1.35, 5.64, 10.44], [6.7, 3.82, 5.54], [11.73, 3.42, 9.24], [7.24, 10.9, 11.38], [8.87, 3.82, 9.72], [9.91, 10.74, 11.01], [10.72, 0.4, 6.36], [6.22, 7.94, 9.6], [4.12, 1.87, 2.42], [11.73, 0.85, 11.08], [5.89, 8.72, 0.54], [2.19, 0.89, 9.5], [2.84, 8.11, 6.05], [8.43, 1.25, 5.34], [10.34, 5.63, 8.19], [9.77, 1.07, 9.06], [4.1, 1.65, 11.32], [4.83, 4.3, 3.51], [2.6, 8.42, 2.76], [3.91, 1.6, 6.63], [9.02, 10.45, 7.83], [11.17, 4.53, 0.68], [11.24, 1.85, 4.41], [3.21, 6.64, 8.55], [9.04, 3.5, 4.43], [1.86, 5.4, 1.47], [8.69, 7.32, 4.26], [11.06, 6.32, 5.57], [4.62, 6.56, 1.83], [5.46, 8.26, 7.08], [8.21, 7.86, 7.38], [6.7, 5.63, 7.89], [9.09, 9.81, 1.85], [2.82, 9.42, 8.52], [4.68, 10.19, 5.17], [0.09, 10.91, 8.63], [4.16, 5.35, 10.9], [1.76, 3.02, 11.67], [4.91, 7.49, 4.29], [6.11, 2.5, 7.87], [2.28, 11.75, 1.43], [6.72, 6.1, 0.03], [3.11, 7.94, 11.06], [5.04, 11.34, 1.36], [1.25, 5.06, 7.18], [4.15, 4.25, 6.23], [9.1, 1.71, 0.14], [5.84, 1.6, 5.07], [1.74, 0.35, 5.32], [10.3, 9.02, 5.77], [0.06, 10.67, 3.82], [2.87, 3.49, 9.12], [8.51, 8.3, 11.3]], "Pb": [[6.45, 3.93, 9.43], [8.34, 5.33, 5.96], [2.81, 10.6, 3.43], [11.51, 9.55, 1.88], [0.32, 5.25, 3.03], [9.02, 3.88, 0.38], [6.01, 11.51, 6.5], [7.33, 8.9, 3.36]]}}, "density": {"method": "The volume that VASP's r²SCAN+rVV10 gave after the learned potential's quench.", "known_error": "It was 4% from the measured density (root mean square) in 45 oxide glasses and dense films.", "g_per_cm3": 4.82}, "thermal_conductivity": {"method": "Calculated by the harmonic theory of Allen and Feldman, in r²SCAN+rVV10 without spin, by our plane-wave PAW DFT code. That relaxed the cell's atoms again at its volume, to 0.003 eV/Å, and found its force constants by perturbation theory, at 500 eV and Γ. They were interpolated to 4×4×4 wavevectors, with the long-ranged forces of the Born charges. A mode's diffusivity sums its couplings to the others by the heat flux, and we gave that sum's delta function a Gaussian's standard deviation of 0.99 meV, which is four spacings of the lower half of the modes. The modes have Bose–Einstein statistics, and the structure is frozen at every temperature. Anharmonicity, the long free paths of sound waves, any electrons' heat and a film's interfaces are left out.", "known_error": "It usually reads low, and it failed its check on films. For about 55 bulk oxide glasses at room temperature, it gave a median 0.8 of the measured value, and 0.65 to 1.1 for eight in ten. About a quarter of those were measured as diffusivities, which we multiplied by our own heat capacities. For 19 oxide and nitride films the median was 0.8 too, but that range was 0.5 to 1.6, and it predicted the changes between one laboratory's films no better than assuming none. In–Zn and In–Ga–Zn oxides read 0.45 to 0.75, and no oxide of Hf or Zr could be checked. Other temperatures are nearly unchecked, and the cold values can be much lower still, as Si₃N₄'s was at 100 K.", "at_300_k_w_per_m_k": 0.426, "along_x_y_and_z_at_300_k_w_per_m_k": [0.428, 0.456, 0.395], "by_temperature_w_per_m_k": {"100 K": 0.267, "150 K": 0.334, "200 K": 0.376, "250 K": 0.405, "300 K": 0.426, "400 K": 0.454, "500 K": 0.47, "600 K": 0.48}}, "dielectric_response": {"method": "Perturbation theory in r²SCAN+rVV10 by our DFT code, on a shifted 2×2×2 mesh, with the ions' part from the harmonic modes at Γ. One soft mode can dominate that part in a cell.", "known_error": "These weren't themselves checked against measurements. In 356 oxide cells both constants were a median 2% above those of a method in VASP, whose static constant erred by about 25% against measured oxides. That one was 1.6 to 1.8 times too high for five of nine films with much La or Zr, and only 0.4 to 0.6 of the four highest measured constants, those of Nb₂O₅, SrTa₂O₆, LaLuO₃ and a bismuth borate.", "electronic_dielectric_constant": 3.11, "static_dielectric_constant": 9.04, "mean_born_charges_e": {"Ge": 3.3, "O": -1.79, "Pb": 2.78}}, "run_times": ["r²SCAN+rVV10 relaxation, perturbation theory with a field and Allen–Feldman sums in our DFT code (100 atoms): 751 s on 16 vCPUs (AMD EPYC)."]}